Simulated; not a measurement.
{"formula": "BaSb2Se4", "space_group": "P2_1/c", "property": "band gap under pressure", "method": {"name": "r²SCAN+rVV10, from cells of slightly less and more volume with the shape and atoms relaxed, at 0 K", "program": "dft", "known_error": "In our tests of r²SCAN on nine mostly stiff crystals without moments, the gap's dE/d ln V was on average 1.0 eV from the measured one and its dE/dP 7 meV per GPa, though a soft crystal's error per GPa can be many times that."}, "notes": ["The slopes leave out spin–orbit coupling, which can change them.", "The remaining notes are on the crystal's structure and ground state.", "The gap in r²SCAN+rVV10 is typically 20 to 30% too narrow, by our tests."], "values": {"gap_slope_with_pressure_meV_per_GPa": -71.1, "gap_slope_with_log_volume_eV": 2.17, "least_direct_gap_slope_with_log_volume_eV": 1.57, "hydrostatic_bulk_modulus_GPa": 30.6}, "structure": {"cell": {"a": 8.572, "b": 20.863, "c": 12.495, "beta": 132.21}, "sites": [["Ba", "4e", 0.1572, 0.1913, 0.1053], ["Ba", "4e", 0.3378, 0.7039, 0.8951], ["Sb", "4e", 0.0106, 0.5058, 0.3551], ["Sb", "4e", 0.1611, 0.6224, 0.1422], ["Sb", "4e", 0.3773, 0.1108, 0.882], ["Sb", "4e", 0.3956, 0.0347, 0.5936], ["Se", "4e", 0.0168, 0.0362, 0.6654], ["Se", "4e", 0.1906, 0.6454, 0.3595], ["Se", "4e", 0.2017, 0.2172, 0.8564], ["Se", "4e", 0.2321, 0.1553, 0.5717], ["Se", "4e", 0.2343, 0.5879, 0.6787], ["Se", "4e", 0.3174, 0.7301, 0.1461], ["Se", "4e", 0.3643, 0.0584, 0.0695], ["Se", "4e", 0.3978, 0.0758, 0.3967]], "relaxed_in": "r²SCAN+rVV10", "starting_structure": "a measured one from the Crystallography Open Database"}, "ground_state": {"method": "r²SCAN+rVV10", "program": "dft", "energy_above_hull_meV_per_atom": 0, "band_gap_eV": 1.3, "band_gap_with_spin_orbit_eV": 1.23, "magnetic_order": "none"}, "notes_on_the_results": {"notes": ["With 2% less and more volume (steps of 0.02 in ln V), and the shape and atoms relaxed, the pressure changes by +0.65 and −0.57 GPa, which is a bulk modulus of 30.6 GPa. Each 1% of volume changes a by 0.28%, b by 0.41% and c by 0.34%, and the angles too.", "The r²SCAN+rVV10 gap changes by −43 meV when squeezed and by +44 meV when stretched, so dE/d ln V is 2.17 eV and dE/dP is −71.1 meV per GPa.", "The least direct gap changes by −32 meV when squeezed and by +31 meV when stretched, so its dE/d ln V is 1.57 eV and its dE/dP is −51.4 meV per GPa."]}, "run_times": {"this_property": ["r²SCAN+rVV10 relaxation in a fixed cell, 7 runs (56 atoms, 24 k-points): from 3.5 min (6 steps) to 5.9 min (8 steps) on 16 vCPUs (Intel Xeon), summing to 33 min.", "r²SCAN+rVV10 single point with band energies, 3 runs (56 atoms, 8 k-points): from 76 s (bands at 21 k-points) to 91 s (bands at 26 k-points) on 16 vCPUs (Intel Xeon), summing to 4.1 min.", "Together these used 10 vCPU-hours."]}}